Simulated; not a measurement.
{"formula": "Cs5RbI6", "space_group": "C2/m", "property": "relaxed structure and formation energy", "method": {"name": "r²SCAN+rVV10", "program": "our DFT code"}, "notes": ["A learned potential took the relaxation's first steps, and DFT finished it. No distortion of lower symmetry was looked for, except any that an order of spins or orbitals brings, so the crystal may be unstable against one.", "The values with spin–orbit coupling rest on a further run, with no atom moved. All the others leave it out. In our tests on six compounds, our DFT code and VASP differed by 0.01 eV per atom on average in the coupling's effect on the formation energy.", "The hull is built from a list of measured and predicted phases of these elements, in the same method. Most of those were relaxed by a learned potential and then loosely by DFT, which in a few left the potential's cell as it was.", "A label such as Cs1 counts that element's sites, in the structure's order.", "The formation energy is relative to bcc Cs, bcc Rb and solid I₂.", "Our list of phases has no other structure of this formula, so none was compared.", "The gap of a halide in r²SCAN+rVV10 is typically 25 to 35% too narrow, by our tests.", "With spin–orbit coupling a gap in r²SCAN+rVV10 is usually too narrow, so it needn't be nearer the real one than the gap without."], "values": {"formation_energy_eV_per_atom": -1.751, "energy_above_hull_meV_per_atom": 36, "cohesive_energy_eV_per_atom": 2.87, "band_gap_eV": 4.43, "gap_is_direct": true, "least_direct_gap_eV": 4.43, "density_g_per_cm3": 3.79, "volume_Å3_per_atom": 55.16, "magnetic_order": "none", "formation_energy_with_spin_orbit_eV_per_atom": -1.738, "band_gap_with_spin_orbit_eV": 4.12, "least_direct_gap_with_spin_orbit_eV": 4.12, "dimensions_of_bonding": 3, "is_polar": false, "nearest_neighbours_Å": {"Rb–I": 3.71, "Cs–I": 3.81}, "neighbours": {"Cs1": "6 I (4 at 3.81 and 2 at 3.89 Å) [CsI₆ octahedron, angles 87 to 93°]", "Cs2": "6 I (2 at 3.81, 2 at 3.82 and 2 at 3.87 Å) [CsI₆ octahedron]", "Cs3": "6 I (2 at 3.81 and 4 at 3.82 Å) [CsI₆ octahedron]", "Rb": "6 I (4 at 3.71 and 2 at 3.72 Å) [RbI₆ octahedron]", "I1": "1 Rb at 3.72 Å and 5 Cs (4 at 3.82 and 1 at 3.89 Å)", "I2": "1 Rb at 3.71 Å and 5 Cs (3 at 3.81, 1 at 3.82 and 1 at 3.87 Å)"}, "lowest_mixture_of_other_formulas": [{"formula": "CsI", "space_group": "Pm-3m", "share_of_atoms": 0.833, "formation_energy_eV_per_atom": -1.802, "structure_is_from": "the Materials Project"}, {"formula": "RbI", "space_group": "Fm-3m", "share_of_atoms": 0.167, "formation_energy_eV_per_atom": -1.71, "structure_is_from": "the Materials Project"}], "energy_above_that_mixture_meV_per_atom": 36}, "structure": {"cell": {"a": 9.328, "b": 16.151, "c": 9.323, "beta": 109.5}, "sites": [["Cs", "2a", 0, 0, 0], ["Cs", "4g", 0, 0.3302, 0], ["Cs", "4h", 0, 0.1657, 0.5], ["Rb", "2d", 0, 0.5, 0.5], ["I", "4i", 0.2586, 0, 0.7472], ["I", "8j", 0.2431, 0.3377, 0.7437]], "relaxed_in": "r²SCAN+rVV10", "before_relaxation": {"source": "a calculated one from the Alexandria database", "space_group": "C2/m", "cell": {"a": 9.529, "b": 16.498, "c": 9.527, "beta": 109.54}, "sites": [["Cs", "2a", 0, 0, 0], ["Cs", "4g", 0, 0.332, 0], ["Cs", "4h", 0, 0.1668, 0.5], ["Rb", "2d", 0, 0.5, 0.5], ["I", "4i", 0.2564, 0, 0.7452], ["I", "8j", 0.2448, 0.3372, 0.7457]]}}, "notes_on_the_results": {"notes": ["The relaxed crystal is itself among the listed phases, one from Alexandria.", "No moments survive from a start with parallel spins.", "The band gap is direct, at Γ."], "on_the_method": {"known_error": "On compounds with a large volume per atom in our tests, it missed measured formation enthalpies by 0.06 eV per atom and volumes by 1.7% on average. Its competing phases and elements may have used any of our builds. Put on one zero, their energies agreed within 0.13 meV per atom in nine of ten, but about one magnetic run in fifty ended in another state."}}, "run_times": {"relaxation_and_ground_state": ["The learned potential PET-MAD, first guess at the structure, which DFT may not use (12 atoms): 10 s on 4 vCPUs (Intel Xeon).", "Our DFT code, r²SCAN+rVV10 single point (12 atoms, 20 k-points, spin-polarised): 6 s on 16 vCPUs (AMD EPYC).", "Our DFT code, r²SCAN+rVV10 single point (12 atoms, 12 k-points): 6 s on 4 vCPUs (AMD EPYC).", "Our DFT code, r²SCAN+rVV10 relaxation, 2 runs (12 atoms): 7 s (4×4×4 k-mesh, 2 steps) and 8 s (20 k-points, 5 steps) on 16 vCPUs (AMD EPYC).", "Our DFT code, r²SCAN+rVV10 single point with band energies (12 atoms, 20 k-points, bands at 58 k-points): 10 s on 16 vCPUs (AMD EPYC).", "Our DFT code, r²SCAN+rVV10 single point with band energies (12 atoms, 20 k-points, bands at 5 k-points): 9 s on 4 vCPUs (AMD EPYC).", "Our DFT code, r²SCAN+rVV10+SOC single point with band energies, 2 runs (12 atoms, 12 k-points): 9 s (bands at 9 k-points) and 10 s (with a search for the band edges over many further k-points) on 16 vCPUs (AMD EPYC).", "Together these used 15 vCPU-minutes."]}}